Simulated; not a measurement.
{"formula": "CaMgPt2Si2", "space_group": "P-3m1", "property": "orbital make-up of the electronic states", "method": {"name": "r²SCAN, with Löwdin's projections of the states", "program": "our DFT code", "known_error": "In our tests on 61 crystals, our DFT code and VASP agreed within 0.05 eV on a centre and 1 point on a share nine times in ten, but another choice of orbitals often changes a share by 10 to 60% of itself, and typically moves a centre by 0.1 eV, or by 0.3 for an early metal's d and 0.7 for a metal's p."}, "notes": ["Our DFT code projects the states on free atoms' orbitals, made orthogonal by Löwdin's method, and our own script averages over energy, so counts and shares are approximate.", "A shell's centre is the mean energy of the middle 80% of its filled states, over all its element's atoms, and its marks are the means around their 10% and 90% points. Its count includes its share of the bonds, so a formally empty shell has one too.", "Energies are from the Fermi level, and states are counted down to −12 eV, or −17 for Si 3p. A shell may have gaps between its marks, so its centre is a mean and needn't be a level. Weight in a distant band can pull a mark far out, and the centre too.", "Densities of states are of both spins, and are converged to about 5%, except beside narrow peaks and in dips. Those at the Fermi level are averaged over about 0.1 eV, so beside a steep edge they take in its tail.", "The rest of the states lies in shells that aren't named, such as most elements' outer s, or in no orbital, as between the atoms. Most metals' empty p shells aren't projected on, so their neighbours' counts and shares take in part of that weight.", "The empty d shell of Ca is projected on for the shares, and not for the counts.", "The d shell of Ca is wide enough to take in part of the neighbours' states, so its weight at the Fermi level can be too high.", "These states are calculated without spin–orbit coupling, which would split Pt 5d."], "structure": {"cell": {"a": 4.205, "c": 7.078}, "sites": [["Ca", "1a", 0, 0, 0], ["Mg", "1b", 0, 0, 0.5], ["Pt", "2d", "1/3", "2/3", 0.3065], ["Si", "2d", "1/3", "2/3", 0.7008]], "relaxed_in": "r²SCAN", "starting_structure": "a calculated one from the Alexandria database"}, "values": {"filled_shells": {"Pt 5d": {"electrons_per_atom": 9.1, "centre_eV": -4.0, "lower_mark_eV": -5.9, "upper_mark_eV": -2.2}, "Si 3p": {"electrons_per_atom": 3.3, "centre_eV": -3.6, "lower_mark_eV": -6.3, "upper_mark_eV": -0.5}}, "states_at_the_fermi_level_per_eV_per_atom": 0.35, "mean_states_per_eV_per_atom_in_ranges_from_the_fermi_level": {"−1.5 to 0 eV": 0.41, "−0.3 to 0 eV": 0.42, "0 to 0.3 eV": 0.3, "0 to 1.5 eV": 0.29}, "shares_at_the_fermi_level_percent": {"Si 3p": 50, "Pt 5d": 21, "Ca 3d": 12, "the rest": 17}, "states_at_the_fermi_level_per_eV_per_atom_of_its_element": {"Ca 3d": 0.26, "Pt 5d": 0.22, "Si 3p": 0.53}}, "ground_state": {"method": "r²SCAN", "program": "our DFT code", "energy_above_hull_meV_per_atom": 26, "magnetic_order": "none"}, "notes_on_the_results": {"notes": ["Within 1.5 eV of the Fermi level the density of states, per eV and atom and averaged over about 0.1 eV, is highest (0.47) at −1.45 eV. Within 1.5 eV of the Fermi level it is lowest (0.26) at +0.35 eV."]}, "run_times": {"this_property": ["Our DFT code, r²SCAN single point with density of states, 2 runs (6 atoms, 500 k-points, 3,240-point k-mesh for the density of states): 9 to 10 s each on 16 vCPUs (AMD EPYC).", "Of these, the runs added for the analysis of the shells (methods run: r²SCAN) used 2.7 vCPU-minutes.", "Of these, the runs added for the analysis of the Fermi level (methods run: r²SCAN) used 2.4 vCPU-minutes.", "A calculation may also rest on runs that weren't added for it."]}}